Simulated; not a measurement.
{"formula": "Y6MnSn2", "space_group": "P-62m", "property": "electric field gradients and quadrupole couplings", "method": {"name": "r²SCAN", "program": "dft", "known_error": "In our tests on 74 crystals, none a known magnet or with a U, 83 quadrupole couplings lay typically 10% from the measured ones, but small ones can be far off, and in four salts with nearly degenerate d orbitals Fe's Mössbauer splittings were mostly 1.6 to 3 times too large."}, "notes": ["The gradients are for atoms at rest. Vzz is the tensor's principal value of largest size. A coupling is the size of eQVzz/h, for the isotope's tabulated quadrupole moment Q (Stone, IAEA, INDC(NDS)-0833, 2021). A site's number counts its element's sites in the structure's order.", "Spin–orbit coupling is left out, which can move the gradients at and beside Sn. In our tests it moved some heavy elements' by next to nothing, and Bi's in Bi₂Se₃ by over half.", "The gradients are those of the magnetic state, whose order, uneven filling of the orbitals or slight distortion can give a site a gradient or an asymmetry that the structure's symmetry forbids. Where it makes a site's atoms differ, the largest is given. An NQR line leaves out the hyperfine field of that order, which would split it.", "The remaining notes are on the crystal's structure and ground state.", "r²SCAN can give a metal moments that are too large, or that the real one lacks, and can choose the wrong order."], "caution": "Some of these results are doubtful; see the notes after them.", "structure": {"cell": {"a": 8.294, "c": 4.327}, "sites": [["Y", "3f", 0.407, 0, 0], ["Y", "3g", 0.7523, 0, 0.5], ["Mn", "1a", 0, 0, 0], ["Sn", "2d", "1/3", "2/3", 0.5]], "relaxed_in": "r²SCAN", "starting_structure": "a calculated one from the Alexandria database"}, "values": {"sites": {"Y1": {"Vzz_1e21_V_per_m2": -0.99, "asymmetry": 0.71}, "Y2": {"Vzz_1e21_V_per_m2": 2.3, "asymmetry": 0.96}, "Mn": {"Vzz_1e21_V_per_m2": 3.95, "asymmetry": 0.0, "Vzz_axis": "along c", "isotope": "55Mn", "quadrupole_coupling_size_MHz": 31.5, "highest_NQR_line_MHz": 9.45}, "Sn": {"Vzz_1e21_V_per_m2": 4.77, "asymmetry": 0.0}}}, "ground_state": {"method": "r²SCAN", "program": "dft", "energy_above_hull_meV_per_atom": 15, "magnetic_order": "ferrimagnetic"}, "notes_on_the_results": {"notes": ["By Löwdin's projections, Mn's d orbitals hold 5.47 electrons, and dxy + dx²−y² − (dxz + dyz)/2 − dz² is −0.03, with z along the axis of Vzz. These counts move charge from anions to cations, so they compare only between sites with like neighbours, and to about 0.03 electron. A positive imbalance makes Vzz more positive, but uneven p orbitals, which aren't counted, often outweigh it.", "At Y1, Y2 and Sn, a coarser mesh of k-points may change the gradient by up to a quarter, or by 0.04 × 10²¹ V/m² where it is small.", "Where the asymmetry is near 1, Vzz's sign and axis say little."]}, "run_times": {"this_property": ["r²SCAN single point with electric field gradients, 2 runs (9 atoms, spin-polarised): 61 s (960 k-points) and 90 s (1,900 k-points) on 16 vCPUs (AMD EPYC).", "r²SCAN single point (9 atoms, 432 k-points, spin-polarised): 2.2 min on 4 vCPUs (AMD EPYC).", "Together these used 49 vCPU-minutes."]}}